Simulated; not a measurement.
{"formula": "Ac2CrTeO8", "space_group": "P-1", "property": "band gap", "method": {"name": "HSE06, without phonons or spin–orbit coupling, but for the values that name the coupling", "program": "dft", "known_error": "In our tests on 44 magnetic insulators of 3d metals, HSE06 missed the measured gap, mostly an edge of absorption, by 0.7 eV on average, and was usually too wide."}, "notes": ["Whether the gap is direct is judged in the zone of the magnetic cell, which is twice as large as the crystal's primitive cell and folds its bands.", "That is with the moments along c, and is only an estimate, since a magnet's band edges may be other states in the two methods.", "The remaining notes are on the crystal's structure and ground state.", "r²SCAN can choose the wrong magnetic order, or give one to a crystal that really has none."], "structure": {"cell": {"a": 5.341, "b": 5.974, "c": 6.273, "alpha": 77.32, "beta": 68.25, "gamma": 76.88}, "sites": [["Cr", "1a", 0, 0, 0], ["Ac", "2i", 0.3673, 0.819, 0.3481], ["Te", "1c", 0, 0.5, 0], ["O", "2i", 0.2084, 0.6933, 0.0578], ["O", "2i", 0.2022, 0.0308, 0.686], ["O", "2i", 0.2227, 0.1932, 0.0598], ["O", "2i", 0.2374, 0.518, 0.6868]], "relaxed_in": "r²SCAN", "starting_structure": "a calculated one from the Alexandria database"}, "values": {"band_gap_eV": 2.41, "gap_type": "direct", "least_direct_gap_eV": 2.41, "band_gap_with_spin_orbit_eV": 2.41}, "ground_state": {"method": "r²SCAN", "program": "dft", "energy_above_hull_meV_per_atom": 129, "band_gap_eV": 0.65, "band_gap_with_spin_orbit_eV": 0.64, "magnetic_order": "antiferromagnetic"}, "notes_on_the_results": {"notes": ["Spin–orbit coupling doesn't change the gap in r²SCAN on this structure, and so is taken not to change HSE06's."]}, "run_times": {"this_property": ["HSE06 single point with band energies (24 atoms, 12 k-points, bands at 6 k-points, spin-polarised): 20 s on 32 vCPUs (AMD EPYC)."]}}